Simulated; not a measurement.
{"material": "amorphous SiO₂/largely crystalline HfO₂ with an oxide layer of 50% La and 50% Sc", "family": "dipole layers between amorphous silica and largely crystalline hafnia", "design": {"dopant": "La", "codopant": "Sc", "share": 50}, "added_cations_1e14_per_cm2": {"La": 3.63, "Sc": 3.63}, "method": "Learned potentials made this structure. NEP89 quenched the two films, and PET-MAD relaxed them, and then, with every mass set to 25 u, melted the middle of the stack at 5000 K, held it at 3200 K for 4.5 ps, cooled it to 1400 K in 9 ps and then to 100 K, and relaxed it. r²SCAN at 500 eV (PAW, Γ point, dipole correction) then relaxed it for up to 12 steps, towards 0.12 eV/Å. Atoms tagged 0 stayed where the potentials put them, and those tagged 2 moved as one body. The undoped stacks' and crystalline oxides' values were calculated beforehand in the DFT code, with the same PAW files. A threshold shift is the vacuum step of a blank, which is the same stack with a layer of HfO₂, less this stack's.", "check_against_measurements": "This method missed its check: for six elements, differences between mean shifts were 0.32 V off, where 0.25 was allowed and predicting no change gives 0.44. That supports a large change's direction, and not its size. The other quantities are unchecked. Measured with Sc alone, in other stacks: −0.05 V for a whole film of its oxide, with fixed charge taken out (Adachi et al., ECS Transactions 11(4), 157, 2007).", "limits": "There is no silicon channel, gate metal or fixed charge, and the layer was put at the interface by hand. The potentials have no explicit long-range electrostatics. PET-MAD's energies favour large dipoles more than r²SCAN's do, so it probably exaggerates differences between layers. The slab's free faces can set its gap. The melt's height is fixed by an assumed volume for each oxide, which the added thickness mostly repeats.", "note": "This is one small glass. Its step scatters from glass to glass by 0.6 to 1.2 V, depending on the layer, so only the mean of many is a prediction. A state's shares are as the DFT code divides it among the atoms, and another division would give other shares.", "zero_of_the_shifts": "The blank only adds HfO₂ to HfO₂, which should shift nothing, yet its vacuum step lies 0.26 ± 0.05 V from that of the stack with no layer, for an unknown cause. So the zero of these shifts is unsure by about that much, and those from the blank were mostly more negative than the measured ones.", "threshold_shift_of_all_cells_V": {"mean": -0.437, "standard_error": 0.065, "cells": 128, "mean_from_the_stack_with_no_layer": -0.172}, "r2SCAN": {"vacuum_step_hafnia_less_silica_eV": -0.747, "slab_gap_eV": 4.054, "highest_filled_state_shares": {"O": 0.96, "Si": 0.0, "Hf": 0.04, "La": 0.0, "Sc": 0.0}, "lowest_empty_state_shares": {"O": 0.45, "Si": 0.0, "Hf": 0.54, "La": 0.01, "Sc": 0.0}, "threshold_shift_V": -0.803, "largest_force_left_eV_per_angstrom": 0.11, "dopants": {"La": {"effective_coordination_number": 5.84, "oxygen_bond_angstrom": 2.479, "share_of_its_oxygens_on_Si": 0.32, "share_of_its_oxygens_on_Hf": 0.73}, "Sc": {"effective_coordination_number": 5.03, "oxygen_bond_angstrom": 2.077, "share_of_its_oxygens_on_Si": 0.6, "share_of_its_oxygens_on_Hf": 0.55}}, "Si_O_Si_bridges": 41, "oxygens_on_one_Si": 14, "O_O_bonds": 0}, "structure_from_the_learned_potentials": {"cell_angstrom": [10.5, 10.5, 29.0], "elements": "O O Si O O O O O O O Si O O O Si Si O O Si Si O O Si Si O O Si O Si Si O Si Si Si Si Si O Si Si O Si O Si O O O O O Si O O O O O O Si O O O O O O O Si O O Si O O O O O Hf O O Hf O O O O O Hf Hf Hf O Hf O O O O Hf O O O Hf O O Hf Hf O O O O O O O Hf O O O Hf Hf Hf O O O O O O O O Hf O O O Hf Hf Hf O Hf O Hf O O Hf O O O O Hf Hf Hf O O O O O La O La Sc Sc O Sc O O O La O Sc O O O La", "tags": "01011101001011010000100101111100011100000000010100001111011111011111100021121221221111222221221111221121121221112112212122112112122221121122122111111111111111111111", "positions_angstrom": [[8.918, 8.432, 8.305], [3.56, 1.785, 11.338], [9.775, 1.052, 7.071], [7.764, 9.893, 10.078], [9.931, 8.769, 10.837], [5.683, 0.309, 11.026], [4.837, 8.443, 7.903], [9.669, 9.424, 16.047], [6.283, 1.078, 8.519], [0.777, 1.049, 6.484], [5.824, 6.097, 14.169], [5.702, 6.305, 5.475], [1.42, 0.125, 17.785], [4.749, 6.42, 9.833], [7.134, 6.383, 6.347], [3.358, 10.079, 14.157], [3.78, 4.45, 5.22], [2.109, 9.531, 5.359], [1.842, 8.138, 6.2], [5.511, 2.351, 7.873], [6.202, 7.295, 15.268], [2.535, 3.349, 7.173], [4.111, 5.93, 5.87], [8.584, 3.388, 10.348], [6.579, 3.515, 7.65], [9.778, 10.38, 13.084], [0.36, 1.526, 9.936], [2.772, 6.292, 11.504], [0.245, 9.658, 11.946], [8.655, 8.521, 9.908], [4.159, 5.885, 7.494], [8.142, 3.76, 7.372], [2.794, 3.078, 8.742], [4.252, 2.956, 12.277], [3.651, 5.38, 10.553], [10.061, 6.031, 14.061], [8.94, 2.442, 6.772], [2.239, 0.499, 6.057], [9.228, 8.556, 6.714], [8.087, 7.658, 5.945], [5.133, 6.892, 8.337], [8.111, 5.044, 6.347], [3.501, 2.99, 5.909], [4.367, 2.756, 8.942], [4.866, 2.257, 6.399], [10.045, 2.745, 10.668], [2.849, 6.98, 5.551], [4.54, 4.272, 11.379], [3.508, 9.333, 8.232], [3.264, 0.193, 7.338], [6.653, 6.576, 7.889], [2.259, 8.384, 7.769], [7.932, 7.194, 10.562], [8.062, 4.553, 11.33], [3.588, 8.551, 14.612], [4.036, 0.247, 11.127], [0.204, 7.961, 6.257], [2.683, 4.497, 9.558], [7.6, 2.052, 10.537], [6.742, 6.343, 12.81], [3.744, 10.04, 12.557], [9.43, 6.344, 12.592], [8.663, 4.085, 8.883], [6.852, 0.708, 9.968], [3.554, 9.898, 9.798], [4.221, 6.163, 14.097], [8.015, 6.124, 11.814], [1.723, 2.03, 9.261], [3.404, 3.319, 13.626], [9.102, 10.183, 6.462], [2.8, 1.732, 5.126], [9.939, 0.973, 8.691], [10.314, 8.018, 23.447], [5.109, 5.818, 20.269], [8.618, 0.276, 20.235], [6.813, 2.77, 23.449], [7.129, 9.912, 15.107], [1.566, 4.063, 23.821], [3.313, 1.295, 22.06], [1.22, 2.101, 15.876], [10.312, 9.27, 21.863], [3.313, 2.769, 23.447], [3.216, 9.908, 19.338], [9.673, 7.814, 20.158], [10.013, 4.477, 14.536], [7.635, 0.767, 16.684], [8.564, 1.624, 23.874], [3.313, 6.546, 22.062], [6.814, 6.545, 22.061], [8.562, 9.313, 23.821], [8.564, 5.433, 22.349], [3.838, 2.89, 16.476], [10.314, 6.547, 22.058], [1.562, 1.622, 23.872], [2.792, 1.044, 16.535], [4.225, 0.723, 14.955], [3.79, 4.058, 18.868], [10.411, 0.757, 19.101], [3.314, 8.019, 23.449], [5.063, 1.623, 23.873], [2.62, 8.007, 19.371], [0.208, 6.716, 18.906], [10.313, 1.296, 22.061], [1.688, 0.395, 20.294], [2.846, 6.447, 17.052], [5.064, 6.873, 23.873], [5.32, 2.784, 17.998], [6.812, 9.268, 21.865], [10.312, 4.02, 21.867], [7.325, 9.42, 17.646], [6.809, 6.152, 19.101], [7.93, 8.176, 16.071], [6.815, 8.018, 23.448], [3.622, 9.516, 17.297], [10.219, 9.209, 18.941], [5.059, 4.064, 23.822], [8.56, 4.065, 23.823], [6.47, 1.183, 18.474], [6.814, 1.296, 22.062], [0.764, 2.737, 19.42], [8.566, 6.872, 23.874], [5.063, 0.182, 22.348], [8.712, 5.57, 20.154], [9.249, 1.403, 17.652], [3.313, 4.019, 21.863], [2.66, 2.942, 20.022], [6.933, 9.92, 19.576], [1.562, 0.183, 22.346], [5.027, 10.195, 20.186], [5.063, 5.433, 22.349], [5.062, 9.313, 23.822], [8.562, 0.184, 22.348], [6.813, 4.018, 21.865], [8.655, 1.586, 14.974], [3.514, 6.23, 19.057], [1.561, 9.314, 23.819], [3.583, 1.554, 18.726], [5.187, 7.057, 18.115], [3.313, 9.268, 21.864], [10.313, 2.769, 23.449], [10.433, 4.725, 19.325], [1.562, 5.433, 22.349], [1.562, 6.873, 23.874], [6.632, 4.279, 18.279], [5.657, 2.352, 12.937], [1.898, 10.4, 14.852], [6.444, 2.395, 16.259], [7.461, 0.66, 13.272], [1.135, 6.406, 14.295], [8.274, 4.43, 16.234], [4.355, 7.699, 16.324], [2.606, 7.251, 13.163], [7.732, 7.976, 19.796], [10.41, 0.544, 15.055], [6.255, 4.656, 14.814], [9.112, 6.808, 15.129], [10.356, 4.495, 17.405], [1.031, 8.279, 17.207], [0.78, 0.419, 11.016], [5.054, 2.914, 14.812], [1.381, 8.764, 12.595], [7.857, 6.588, 17.408], [1.796, 5.052, 20.15], [1.73, 4.3, 15.613]]}, "structure_after_r2SCAN": {"cell_angstrom": [10.5, 10.5, 29.0], "elements": "O O Si O O O O O O O Si O O O Si Si O O Si Si O O Si Si O O Si O Si Si O Si Si Si Si Si O Si Si O Si O Si O O O O O Si O O O O O O Si O O O O O O O Si O O Si O O O O O Hf O O Hf O O O O O Hf Hf Hf O Hf O O O O Hf O O O Hf O O Hf Hf O O O O O O O Hf O O O Hf Hf Hf O O O O O O O O Hf O O O Hf Hf Hf O Hf O Hf O O Hf O O O O Hf Hf Hf O O O O O La O La Sc Sc O Sc O O O La O Sc O O O La", "tags": "01011101001011010000100101111100011100000000010100001111011111011111100021121221221111222221221111221121121221112112212122112112122221121122122111111111111111111111", "positions_angstrom": [[8.918, 8.432, 8.305], [3.529, 1.782, 11.27], [9.775, 1.052, 7.071], [7.77, 9.893, 10.088], [9.947, 8.758, 10.799], [5.674, 0.317, 10.986], [4.837, 8.443, 7.903], [9.641, 9.366, 15.897], [6.283, 1.078, 8.519], [0.777, 1.049, 6.484], [5.797, 6.082, 14.04], [5.702, 6.305, 5.475], [1.401, 0.075, 17.596], [4.733, 6.434, 9.828], [7.134, 6.383, 6.347], [3.332, 10.05, 14.076], [3.78, 4.45, 5.22], [2.109, 9.531, 5.359], [1.842, 8.138, 6.2], [5.511, 2.351, 7.873], [6.162, 7.278, 15.132], [2.535, 3.349, 7.173], [4.111, 5.93, 5.87], [8.602, 3.384, 10.342], [6.579, 3.515, 7.65], [9.794, 10.357, 13.028], [0.368, 1.53, 9.924], [2.678, 6.291, 11.414], [0.263, 9.651, 11.899], [8.66, 8.521, 9.895], [4.159, 5.885, 7.494], [8.142, 3.76, 7.372], [2.794, 3.078, 8.742], [4.224, 2.955, 12.195], [3.617, 5.392, 10.515], [10.064, 6.013, 13.932], [8.94, 2.442, 6.772], [2.239, 0.499, 6.057], [9.228, 8.556, 6.714], [8.087, 7.658, 5.945], [5.133, 6.892, 8.337], [8.111, 5.044, 6.347], [3.501, 2.99, 5.909], [4.367, 2.756, 8.942], [4.866, 2.257, 6.399], [10.065, 2.751, 10.664], [2.849, 6.98, 5.551], [4.51, 4.285, 11.325], [3.508, 9.333, 8.232], [3.264, 0.193, 7.338], [6.653, 6.576, 7.889], [2.259, 8.384, 7.769], [7.922, 7.192, 10.498], [8.056, 4.541, 11.312], [3.574, 8.521, 14.513], [4.032, 0.252, 11.084], [0.204, 7.961, 6.257], [2.659, 4.502, 9.522], [7.622, 2.044, 10.519], [6.742, 6.371, 12.712], [3.737, 10.026, 12.488], [9.457, 6.367, 12.465], [8.663, 4.085, 8.883], [6.862, 0.707, 9.954], [3.54, 9.887, 9.781], [4.2, 6.116, 13.928], [8.02, 6.124, 11.741], [1.723, 2.024, 9.235], [3.368, 3.298, 13.539], [9.102, 10.183, 6.462], [2.8, 1.732, 5.126], [9.939, 0.973, 8.691], [10.305, 7.956, 23.237], [5.103, 5.752, 20.083], [8.61, 0.23, 20.03], [6.805, 2.708, 23.239], [7.116, 9.879, 14.951], [1.558, 4.002, 23.611], [3.305, 1.233, 21.85], [1.239, 2.095, 15.753], [10.303, 9.208, 21.653], [3.305, 2.707, 23.237], [3.211, 9.834, 19.167], [9.696, 7.757, 19.946], [10.043, 4.443, 14.331], [7.607, 0.716, 16.531], [8.555, 1.562, 23.664], [3.305, 6.484, 21.852], [6.806, 6.483, 21.851], [8.554, 9.251, 23.611], [8.555, 5.371, 22.139], [3.846, 2.893, 16.34], [10.306, 6.486, 21.848], [1.554, 1.56, 23.662], [2.797, 1.043, 16.422], [4.209, 0.697, 14.857], [3.799, 3.994, 18.72], [10.405, 0.698, 18.915], [3.305, 7.957, 23.239], [5.055, 1.561, 23.663], [2.58, 7.943, 19.189], [0.199, 6.648, 18.688], [10.304, 1.234, 21.851], [1.682, 0.35, 20.096], [2.861, 6.376, 16.891], [5.056, 6.811, 23.663], [5.34, 2.749, 17.854], [6.804, 9.206, 21.655], [10.304, 3.958, 21.657], [7.291, 9.365, 17.478], [6.813, 6.104, 18.934], [7.914, 8.127, 15.922], [6.806, 7.956, 23.238], [3.626, 9.465, 17.151], [10.23, 9.155, 18.75], [5.051, 4.002, 23.612], [8.552, 4.003, 23.613], [6.471, 1.138, 18.318], [6.805, 1.234, 21.852], [0.757, 2.681, 19.216], [8.557, 6.81, 23.664], [5.055, 0.121, 22.138], [8.701, 5.491, 19.952], [9.266, 1.319, 17.438], [3.305, 3.957, 21.654], [2.643, 2.875, 19.835], [6.925, 9.856, 19.4], [1.554, 0.121, 22.136], [5.016, 10.137, 19.996], [5.055, 5.371, 22.139], [5.054, 9.251, 23.612], [8.554, 0.122, 22.138], [6.805, 3.956, 21.656], [8.637, 1.578, 14.847], [3.503, 6.17, 18.887], [1.553, 9.252, 23.61], [3.565, 1.491, 18.538], [5.182, 7.043, 17.985], [3.305, 9.206, 21.654], [10.305, 2.707, 23.239], [10.423, 4.67, 19.117], [1.554, 5.372, 22.139], [1.554, 6.811, 23.664], [6.644, 4.232, 18.115], [5.627, 2.351, 12.83], [1.875, 10.362, 14.763], [6.441, 2.365, 16.112], [7.493, 0.643, 13.141], [1.11, 6.449, 14.233], [8.288, 4.361, 16.048], [4.365, 7.689, 16.228], [2.606, 7.244, 13.085], [7.756, 7.923, 19.617], [10.406, 0.549, 15.009], [6.243, 4.644, 14.676], [9.068, 6.734, 14.986], [10.353, 4.421, 17.209], [1.042, 8.221, 16.987], [0.799, 0.412, 10.98], [5.062, 2.905, 14.701], [1.411, 8.769, 12.527], [7.831, 6.536, 17.234], [1.789, 4.994, 19.944], [1.78, 4.283, 15.408]]}, "run_times": ["melt and quench of 2 cells with the learned potential PET-MAD, 64 runs (164 atoms): 2,180 to 5,998 s each on 4 vCPUs (AMD EPYC, Intel Xeon).", "r²SCAN relaxation, 128 runs (164 atoms): 141 to 934 s each on 16 vCPUs (AMD EPYC, Intel Xeon).", "HSE06 single point, 4 runs (164 atoms): 595 to 769 s each on 16 vCPUs (AMD EPYC, Intel Xeon)."]}